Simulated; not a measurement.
{"formula": "LiMgHf2Rh4", "space_group": "R-3m", "property": "Bader charges", "method": {"name": "r²SCAN, with Bader's analysis of the density", "program": "our DFT code", "known_error": "In our tests on over 100 crystals, our DFT code's and VASP's mean charges of an element differed by 0.01 e in the median, and by about 0.3 e at most, in perchlorates, where our DFT code's match a calculation with all the electrons."}, "notes": ["Sites are numbered by element in the order of the structure's list, and are given only where an element's atoms differ by 0.05 e or more.", "A Bader charge is not an oxidation state: in a salt it's usually smaller, and in an alloy it also counts how the atoms share the space.", "Our own script averages the atoms' charges, and gives any maximum of the density on a bond between two like atoms of a non-metal or metalloid to those atoms.", "Electrons between the atoms, as in an electride, count as an atom's unless the density has a maximum there.", "The values leave out spin–orbit coupling."], "values": {"mean_charges_e": {"Li": 0.85, "Mg": 1.58, "Hf": 1.65, "Rh": -1.43}, "charges_of_unlike_sites_e": {"Rh1": -1.51, "Rh2": -1.35}, "mean_basin_volumes_Å3": {"Li": 3.0, "Mg": 5.1, "Hf": 13.0, "Rh": 22.2}}, "structure": {"cell": {"a": 4.43, "c": 21.713}, "sites": [["Li", "3a", 0, 0, 0], ["Mg", "3b", 0, 0, 0.5], ["Hf", "6c", 0, 0, 0.252], ["Rh", "6c", 0, 0, 0.1247], ["Rh", "6c", 0, 0, 0.3747]], "relaxed_in": "r²SCAN", "starting_structure": "a calculated one from the Alexandria database"}, "ground_state": {"method": "r²SCAN", "program": "our DFT code", "energy_above_hull_meV_per_atom": 0, "magnetic_order": "none"}, "run_times": {"this_property": ["Our DFT code, r²SCAN single point with Bader charges (8 atoms, 864 k-points): 26 s on 4 vCPUs (Intel Xeon)."]}}